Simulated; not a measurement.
{"formula": "Sr2CrO4", "space_group": "I4/mmm", "property": "surface energy and band edges", "of": {"face": "(2 1 1)", "termination": "half a plane of O, with Sr at 0.24 Å beneath it as cut"}, "method": {"name": "r²SCAN+U (U = 1 eV on Cr) on a slab", "program": "dft"}, "notes": ["The cut leaves half of one plane on each side, and a face that ends in a whole plane can have very different values.", "The cut breaks 26.0 Sr–O (2.61 to 2.72 Å) and 5.6 Cr–O (1.92 Å) bonds per nm², for the two new faces together.", "In the slab, the orbitals that have a U started from the crystal's own filling. The free atoms were slightly shaken. The outer ions' other fillings weren't searched, and one may lie lower.", "The slab is bare and stoichiometric. A learned potential (PET-OMat) chose its cut and starting positions, from which r²SCAN+U relaxed it, with its middle held.", "The remaining notes are on the crystal's structure and ground state.", "A real form can lie above another if it is made at high pressure or temperature. DFT can also misrank two forms, as r²SCAN puts rutile above anatase, and hcp Co above bcc.", "r²SCAN+U can choose the wrong magnetic order, or give one to a crystal that really has none."], "caution": "Some of these results are doubtful; see the notes after them.", "values": {"surface_energy_J_per_m2": null, "ionisation_energy_eV": null, "electron_affinity_eV": null}, "structure": {"cell": {"a": 3.838, "c": 12.405}, "sites": [["Sr", "4e", 0, 0, 0.3574], ["Cr", "2a", 0, 0, 0], ["O", "4c", 0, 0.5, 0], ["O", "4e", 0, 0, 0.1553]], "relaxed_in": "r²SCAN+U (U = 1 eV on Cr)", "starting_structure": "a calculated one from the Materials Project", "slab": {"atoms": 84, "thickness_A": 10.2, "surface_cell": {"a": 8.68, "b": 12.81, "gamma": 104.6}}}, "ground_state": {"method": "r²SCAN+U", "program": "dft", "energy_above_hull_meV_per_atom": 8, "magnetic_order": "antiferromagnetic"}, "notes_on_the_results": {"notes": ["The slab, or the cell that it's set against, may not have kept the crystal's state of spins and orbitals, since the slab has under a quarter of that cell's gap. So its figures are unreliable, and none is given as a value.", "The remaining notes are on the crystal's structure and ground state.", "The crystal lies 8 meV per atom above another structure of this formula, a measured one (COD 1539958) in space group Pna2_1.", "In our tests on oxides of tetravalent or pentavalent Cr, so narrow a gap in r²SCAN with a U was typically a quarter of HSE06's. So it may be several times too narrow, though the only one that we could set against measurement was too wide."], "on_the_method": {"known_error": "None applies, since it gives no value."}}, "run_times": {"this_property": ["The learned potential PET-OMat, first guess at the structure, which DFT may not use (14 atoms): 11 s on 4 vCPUs (AMD EPYC).", "The learned potential PET-OMat, screening and relaxations of candidate slabs, 4 runs: from 44 s (at most 96 atoms, 1 face) to 4.4 min (at most 200 atoms, 3 faces) on 16 vCPUs, summing to 9.3 min.", "r²SCAN+U relaxation in a fixed cell, 5 runs (spin-polarised): from 88 s (28 atoms, 20 k-points, cell with vacuum, 6 steps) to 2.5 min (28 atoms, 25 k-points, cell with vacuum, 8 steps) on 16 vCPUs (AMD EPYC), summing to 10 min.", "r²SCAN+U single point, 3 runs (14 atoms, spin-polarised): from 11 s (252 k-points) to 34 s (240 k-points) on 16 vCPUs (AMD EPYC), summing to 57 s.", "r²SCAN+U single point, 8 runs (spin-polarised): from 11 s (14 atoms, 210 k-points) to 19 min (126 atoms, 12 k-points, cell with vacuum) on 16 vCPUs (AMD EPYC), summing to 37 min.", "r²SCAN+U relaxation in a fixed cell, 3 runs (spin-polarised, cell with vacuum): from 5.6 min (84 atoms, 6 k-points, 7 steps) to 9.9 min (84 atoms, 15 k-points, 7 steps) on 16 vCPUs (AMD EPYC), summing to 21 min.", "r²SCAN+U single point with band energies (42 atoms, 36 k-points, bands at 38 k-points, spin-polarised, cell with vacuum): 5.2 min on 16 vCPUs (AMD EPYC).", "HSE06 single point with band energies (14 atoms, 36 k-points, bands at 3 k-points, spin-polarised): 21 s on 16 vCPUs (AMD EPYC).", "r²SCAN+U single point with band energies, 2 runs (14 atoms, bands at 1 k-point, spin-polarised): 9 s (36 k-points) and 18 s (162 k-points) on 4 vCPUs (AMD EPYC).", "HSE06 single point, with its SCF unconverged, 2 runs (28 atoms, 9 k-points, spin-polarised, cell with vacuum): 2.4 to 4.7 min each on 16 vCPUs (AMD EPYC).", "Together these used 25 vCPU-hours.", "These runs were for 4 cuts of its faces together."]}}